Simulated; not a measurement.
{"formula": "Ni7Ga", "space_group": "Fm-3m", "property": "optical response and colour of a metal", "method": {"name": "r²SCAN", "program": "dft", "known_error": "In our tests on 21 metals, its reflectance near 633 nm missed the measured one by 4 percentage points in the median, but by 19 to 28 in copper, TiN and AuAl₂, and in an earlier test by 38 in VN."}, "notes": ["The spectrum is that of independent particles, without local fields or spin–orbit coupling. The free electrons' damping isn't calculated, but taken as 0.1 eV. The transitions between bands are smeared by 0.1 eV, and their lifetimes, which would smooth peaks and dips, are left out.", "A reflectance is a flat surface's at normal incidence, and the colour is that of its mirror reflection in daylight. They and ε are means over polarisations. The film is free-standing and has that mean ε, and the sunlight is AM1.5G. The sphere is far smaller than the wavelength, and a value for a range is a mean over photon energy.", "These are the figures of the magnetic order that is given, and can change much with that order. The plasma energy and colour can be far off if the moments are false.", "The lowest plasmon is taken as the first energy at which ε₁ rises through zero with an ε₂ under 2, or under 5 if that zero is sharp.", "The remaining notes are on the crystal's structure and ground state.", "r²SCAN can give a metal moments that are too large, or that the real one lacks, and can choose the wrong order."], "structure": {"cell": {"a": 7.019}, "sites": [["Ni", "4a", 0, 0, 0], ["Ni", "24d", 0, 0.25, 0.25], ["Ga", "4b", 0.5, 0.5, 0.5]], "relaxed_in": "r²SCAN", "starting_structure": "a calculated one from the Alexandria database"}, "values": {"unscreened_plasma_energy_of_free_electrons_eV": 5.1, "lowest_plasmon_eV": null, "interband_onset_eV": null, "reflectance_percent": {"450 nm": 63, "550 nm": 61, "633 nm": 65, "650 nm": 66}, "permittivity_at_633_nm": {"ε1": -10, "ε2": 18}, "interband_ε2": {"0.5 eV": 117, "0.75 eV": 70, "1 eV": 46, "1.25 eV": 34, "1.5 eV": 24, "2 eV": 17, "3 eV": 11, "5 eV": 6.7}, "plasmonic_quality_−ε1/ε2_at_633_nm": 0.57, "colour_CIELAB": {"L*": 83, "a*": 3, "b*": 0, "C*": 3}, "sunlight_absorbed_by_an_opaque_piece_percent": 29, "daylight_through_a_10_nm_film_percent": 24, "absorption_of_a_small_sphere_in_water_um2_per_um3": {"400 to 700 nm": 16, "700 to 1350 nm": 3.5}, "mean_interband_ε2_from_800_to_2500_nm": 54}, "ground_state": {"method": "r²SCAN", "program": "dft", "energy_above_hull_meV_per_atom": 17, "magnetic_order": "ferromagnetic"}, "notes_on_the_results": {"notes": ["The mean ε₁ first rises through zero at 4.69 eV, but with an ε₂ of 5.4 that is too damped to count as a plasmon. The mean ε has no plasmon up to 24 eV.", "Up to 8 eV, the mean ε₂ of the transitions between bands has a local peak of 7.8 at 5.8 eV. It is already over 1 at 0.3 eV, the lowest energy that is looked at, so no onset is given.", "Between 0.5 and 5 eV, a small sphere of it in water absorbs with its most prominent peak at 4.26 eV, where its cross-section for each volume is 76 μm² per μm³ and ε is −1.8 + 5.4i. The sphere's plasmon needs ε₁ near −3.5 and a small ε₂."]}, "run_times": {"this_property": ["r²SCAN single point with independent-particle optics (8 atoms, 1,024 k-points, 138 bands, k·p interpolation between the k-points, spin-polarised): 2.1 min on 4 vCPUs (AMD EPYC)."]}}